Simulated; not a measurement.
{"formula": "SrAuZn", "space_group": "P-6m2", "property": "relaxed structure and formation energy", "method": {"name": "r²SCAN", "program": "dft", "known_error": "On alloys and other crystals with few anions or none in our tests, it missed measured formation enthalpies by 0.05 eV per atom and volumes by 1.5% on average. Its competing phases and elements may have used any of our builds. Put on one zero, their energies agreed within 0.13 meV per atom in nine of ten, but about one magnetic run in fifty ended in another state."}, "notes": ["A learned potential took the relaxation's first steps, and DFT finished it. No distortion of lower symmetry was looked for, except any that an order of spins or orbitals brings, so the crystal may be unstable against one.", "The values with spin–orbit coupling rest on a further run, with no atom moved. All the others leave it out.", "The hull is built from a list of measured and predicted phases of these elements, in the same method. Most of those were relaxed by a learned potential and then loosely by DFT, which in a few left the potential's cell as it was.", "In our tests the cohesive energies of 22 transition metals missed by 0.4 eV per atom on average, and a compound carries its elements' errors in proportion.", "The states at the Fermi level are averaged over about 0.1 eV.", "The formation energy is relative to fcc Sr (ferromagnetic in r²SCAN, unlike the real metal; the moments lower that metal by about 8 meV per Sr atom), fcc Au and hcp Zn."], "caution": "Some of these results are doubtful; see the notes after them.", "structure": {"cell": {"a": 4.524, "c": 4.25}, "sites": [["Sr", "1a", 0, 0, 0], ["Au", "1d", "1/3", "2/3", 0.5], ["Zn", "1f", "2/3", "1/3", 0.5]], "relaxed_in": "r²SCAN", "before_relaxation": {"source": "a calculated one from the Alexandria database", "space_group": "P-6m2", "cell": {"a": 4.583, "c": 4.272}, "sites": [["Sr", "1a", 0, 0, 0], ["Au", "1d", "1/3", "2/3", 0.5], ["Zn", "1f", "2/3", "1/3", 0.5]]}}, "values": {"formation_energy_eV_per_atom": -0.617, "energy_above_hull_meV_per_atom": 0, "cohesive_energy_eV_per_atom": 2.85, "band_gap_eV": 0.0, "states_at_fermi_level_per_eV_per_atom": 0.51, "unenhanced_sommerfeld_coefficient_mJ_per_K2_per_mol_of_atoms": 1.2, "density_g_per_cm3": 7.72, "volume_Å3_per_atom": 25.11, "magnetic_order": "none", "formation_energy_with_spin_orbit_eV_per_atom": -0.627, "band_gap_with_spin_orbit_eV": 0.0, "states_at_fermi_level_with_spin_orbit_per_eV_per_atom": 0.51, "dimensions_of_bonding": 3, "is_polar": false, "nearest_neighbours_Å": {"Au–Zn": 2.61, "Sr–Au": 3.37}, "neighbours": {"Sr": "6 Au at 3.37 Å and 6 Zn at 3.37 Å", "Au": "3 Zn at 2.61 Å and 6 Sr at 3.37 Å", "Zn": "3 Au at 2.61 Å and 6 Sr at 3.37 Å"}, "lowest_mixture_of_other_formulas": [{"formula": "SrAu", "space_group": "P2_1/m", "share_of_atoms": 0.507, "formation_energy_eV_per_atom": -0.822, "structure_is_from": "the Materials Project"}, {"formula": "Sr4Zn51", "space_group": "R-3", "share_of_atoms": 0.274, "formation_energy_eV_per_atom": -0.219, "structure_is_from": "the Materials Project"}, {"formula": "Sr3Au4Zn4", "space_group": "Immm", "share_of_atoms": 0.219, "formation_energy_eV_per_atom": -0.598, "structure_is_from": "OQMD"}], "energy_above_that_mixture_meV_per_atom": -10}, "notes_on_the_results": {"notes": ["Learned potentials relaxed some other structures of this formula and put them higher, and DFT didn't calculate them, so one may still be lower. The nearest is in space group Pnma, and is estimated to lie about 15 meV per atom higher.", "The relaxed crystal is itself among the listed phases, one from Alexandria.", "No lower state came from starting with parallel spins."]}, "run_times": {"relaxation_and_ground_state": ["The learned potential PET-MAD, first guess at the structure, which DFT may not use (3 atoms): 9 s on 4 vCPUs (Intel Xeon).", "r²SCAN single point, 4 runs (3 atoms): from 4 s (150 k-points, spin-polarised) to 7 s (576 k-points, spin-polarised, light settings) on 4 vCPUs, summing to 21 s.", "r²SCAN relaxation (3 atoms, 576 k-points, 4 steps): 7 s on 4 vCPUs (AMD EPYC).", "r²SCAN relaxation (3 atoms, 3,600 k-points, 5 steps): 11 s on 16 vCPUs (AMD EPYC).", "r²SCAN single point with band energies (3 atoms, 9×9×9 k-mesh, bands at 255 k-points): 10 s on 4 vCPUs (Intel Xeon).", "r²SCAN single point with density of states (3 atoms, 2,366 k-points): 18 s on 4 vCPUs (Intel Xeon).", "r²SCAN+SOC single point with density of states (3 atoms, 2,366 k-points): 11 s on 16 vCPUs (AMD EPYC).", "Together these used 10 vCPU-minutes."]}}